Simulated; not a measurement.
{"material": "amorphous La₄₉Hf₃₁Al₂₀ oxide", "family": "amorphous high-κ oxides", "design": {"base": "La", "second": "Al", "second_percent": 20, "third": "Hf", "third_percent": 31, "fourth": null, "fourth_percent": 0, "nitrogen": 0}, "nominal_atomic_percent": {"Al": 7.53, "Hf": 11.68, "La": 18.46, "O": 62.34}, "method": "One cell of this glass, which learned potentials quenched from the melt and DFT then relaxed. One cell's values scatter about the glass's. Springs kept the hot anions from pairing. So fast a quench leaves more disorder than a real glass has, and the composition may really crystallise or unmix. VASP then calculated the cells in r²SCAN+rVV10 at one k-point, without spin. A cell counts as relaxed if no force is over 0.15 eV/Å. A learned potential proposes how the ions follow a strain or a field, and directions in which it slides are pinned. That can leave one cell's modulus a fifth too high. The moduli are Voigt's averages, an upper bound. Neighbours are counted within 1.32 times the cation's usual distance to its three nearest anions, and their means are over the cations. The mean bond length averages each kind of bond's median. The formation energy is from the elements' crystals and molecules, whose runs had their own cutoff and k-meshes, with no correction. The electrons' responses are plain r²SCAN's. The spectrum is of independent electrons on a finer mesh, with the empty bands raised by HSE06's shift. Tauc's line is fitted where α is 30,000 to 200,000 per cm, and no gap is given where it ends well below the cells' lowest transitions. The index is at 633 nm, from ε∞ in a finite field, with that spectrum's dispersion.", "check_against_measurements": {"summary": "Against measurements on dense films and bulk glasses of oxides and oxynitrides, this method's mean error, and its root-mean-square error in a change, were: density 1% low and 5% (45 cases); Young's modulus 18% low and 21% (29 cases); index 1% high and 3% (34 cases); dielectric constant κ 3% low and 37% (76 cases); Tauc gap 13% low and 23% (31 cases, and 1 with no value). Over amorphous materials of all sorts, they were 1% high and 2% for 50 bond lengths, and 1% high and 13% for 53 coordination numbers. No formation energy or thermal conductivity was compared.", "properties": {"density": {"bar": "met", "least_change_taken_as_resolved": "12%"}, "Young's modulus": {"bar": "missed, with an error in a change of 21% (23% among films), against a bar of 11% and 64% for predicting no change", "least_change_taken_as_resolved": "26%"}, "refractive index": {"bar": "missed, with an error in a change of 4.1% among films, against a bar of 3.5% and 19% for predicting no change", "least_change_taken_as_resolved": "7%"}, "dielectric constant κ": {"bar": "missed, with an error in a change of 37% (45% among films), against a bar of 15% and 90% for predicting no change", "least_change_taken_as_resolved": "57%"}, "Tauc gap": {"bar": "missed, with an error in a change of 23%, against a bar of 9% and 39% for predicting no change", "least_change_taken_as_resolved": "26%"}, "mean bond length": {"bar": "missed, with an error in a change of 2.7% among films, against a bar of 2% and 22% for predicting no change", "least_change_taken_as_resolved": "4%"}, "mean coordination number": {"bar": "missed, with an error in a change of 13% (15% among films), against a bar of 10% and 69% for predicting no change", "least_change_taken_as_resolved": "17%"}}}, "known_limit": "In the comparison with measurements, five of nine films with much La or Zr had a calculated κ of 1.6 to 1.8 times the measured one, though two of LaLuO₃ had a third too little. So a rise in κ that comes from adding either may not be real.", "atoms_in_the_cell": {"Al": 7, "Hf": 12, "La": 19, "O": 63}, "density_g_per_cm3": 6.897, "youngs_modulus_gpa": 112.783, "mean_coordination": 6.421, "mean_bond_length_angstrom": 2.305, "formation_energy_ev_per_atom": -3.673, "bulk_modulus_gpa": 111.07, "shear_modulus_gpa": 42.375, "failures": [], "structure_from_the_learned_potential": {"cubic_cell_side_angstrom": 11.315, "positions_angstrom": {"Al": [[7.027, 1.667, 10.572], [9.054, 7.375, 3.091], [5.523, 3.398, 1.1], [4.779, 2.398, 3.766], [5.334, 4.946, 5.835], [6.812, 9.55, 1.89], [7.022, 9.758, 10.116]], "Hf": [[7.812, 4.105, 3.595], [3.192, 6.744, 9.613], [9.322, 7.777, 9.625], [3.16, 7.404, 1.953], [6.168, 7.594, 7.867], [7.425, 0.901, 3.807], [0.719, 5.22, 8.16], [1.566, 9.653, 10.729], [1.564, 11.041, 7.057], [0.266, 8.416, 7.397], [1.5, 0.907, 3.613], [4.969, 3.983, 9.187]], "La": [[0.09, 6.101, 0.713], [8.493, 9.883, 6.059], [10.619, 2.467, 5.988], [6.675, 6.28, 0.256], [4.025, 11.181, 1.562], [2.116, 3.939, 2.938], [9.966, 9.827, 1.306], [4.439, 11.116, 9.138], [10.131, 0.204, 9.399], [0.897, 9.016, 4.1], [2.981, 2.699, 6.74], [1.859, 2.454, 10.463], [9.435, 3.705, 9.714], [2.615, 6.52, 5.681], [5.937, 7.445, 4.068], [4.535, 10.333, 5.169], [7.25, 2.134, 6.898], [9.296, 5.981, 6.087], [10.491, 2.015, 1.538]], "O": [[5.146, 6.321, 9.261], [3.497, 7.857, 3.97], [11.116, 8.255, 10.773], [5.714, 1.783, 0.422], [3.865, 4.601, 4.96], [7.978, 10.728, 2.541], [1.734, 6.262, 2.766], [2.809, 11.309, 10.762], [6.521, 0.193, 5.671], [2.102, 1.578, 1.792], [10.635, 6.79, 8.296], [2.34, 9.121, 1.283], [4.982, 4.46, 11.13], [1.377, 4.347, 6.409], [8.521, 2.336, 2.896], [8.806, 9.761, 10.527], [5.431, 3.795, 7.144], [5.906, 9.414, 8.659], [1.854, 6.992, 8.06], [9.168, 6.052, 10.81], [7.937, 6.773, 7.724], [11.127, 10.014, 6.127], [9.234, 1.8, 7.967], [8.637, 7.998, 4.67], [0.442, 4.678, 9.994], [0.288, 2.606, 3.703], [6.858, 0.24, 9.554], [1.154, 1.02, 5.637], [0.115, 10.97, 0.04], [5.501, 9.504, 3.018], [5.036, 6.851, 1.805], [4.354, 3.345, 2.368], [3.18, 8.726, 9.783], [3.223, 2.026, 4.465], [10.591, 7.936, 2.482], [4.051, 2.241, 9.084], [6.086, 9.891, 0.334], [2.943, 4.693, 8.838], [3.548, 0.199, 7.006], [7.291, 7.896, 9.959], [0.886, 9.986, 8.726], [2.729, 10.619, 3.662], [9.623, 9.111, 8.023], [6.283, 8.718, 6.075], [8.662, 1.776, 11.151], [5.378, 0.806, 3.251], [2.498, 6.495, 0.131], [1.305, 1.43, 8.23], [9.068, 5.641, 3.247], [10.303, 4.316, 7.604], [8.882, 0.81, 5.234], [6.901, 4.325, 1.74], [7.753, 8.001, 1.994], [11.026, 2.145, 10.444], [0.462, 3.897, 1.262], [8.741, 3.747, 5.443], [6.723, 5.395, 4.856], [0.198, 7.229, 5.724], [6.882, 3.109, 9.418], [6.354, 2.772, 4.504], [11.297, 10.995, 3.018], [4.9, 6.539, 6.54], [2.191, 9.136, 6.317]]}}, "structure_relaxed_by_dft": {"cubic_cell_side_angstrom": 11.29, "positions_angstrom": {"Al": [[7.023, 1.665, 10.547], [9.037, 7.355, 3.066], [5.492, 3.393, 1.093], [4.767, 2.396, 3.752], [5.335, 4.93, 5.817], [6.784, 9.537, 1.857], [7.002, 9.739, 10.067]], "Hf": [[7.799, 4.09, 3.576], [3.182, 6.716, 9.606], [9.312, 7.758, 9.609], [3.159, 7.388, 1.96], [6.155, 7.575, 7.836], [7.407, 0.9, 3.789], [0.73, 5.204, 8.144], [1.553, 9.629, 10.719], [1.56, 11.015, 7.061], [0.28, 8.392, 7.387], [1.492, 0.906, 3.62], [4.974, 3.994, 9.158]], "La": [[0.088, 6.091, 0.727], [8.481, 9.863, 6.047], [10.592, 2.449, 5.984], [6.662, 6.271, 0.242], [4.002, 11.152, 1.569], [2.088, 3.943, 2.988], [9.927, 9.809, 1.313], [4.437, 11.115, 9.15], [10.096, 0.205, 9.396], [0.881, 8.987, 4.079], [2.971, 2.688, 6.74], [1.873, 2.457, 10.469], [9.426, 3.707, 9.689], [2.616, 6.501, 5.652], [5.949, 7.429, 4.044], [4.504, 10.287, 5.169], [7.216, 2.089, 6.897], [9.281, 5.96, 6.055], [10.484, 1.985, 1.533]], "O": [[5.135, 6.295, 9.24], [3.517, 7.861, 3.973], [11.098, 8.241, 10.747], [5.697, 1.778, 0.409], [3.871, 4.583, 4.932], [7.953, 10.711, 2.509], [1.73, 6.268, 2.816], [2.787, 11.289, 10.749], [6.499, 0.195, 5.654], [2.081, 1.574, 1.795], [10.619, 6.774, 8.285], [2.324, 9.095, 1.296], [4.947, 4.453, 11.103], [1.376, 4.342, 6.372], [8.512, 2.322, 2.88], [8.774, 9.736, 10.508], [5.432, 3.776, 7.121], [5.891, 9.409, 8.613], [1.851, 6.983, 8.05], [9.136, 6.041, 10.795], [7.905, 6.723, 7.684], [11.129, 10.011, 6.119], [9.203, 1.78, 7.951], [8.627, 7.995, 4.638], [0.44, 4.688, 9.984], [0.278, 2.597, 3.716], [6.865, 0.254, 9.499], [1.18, 1.034, 5.643], [0.106, 10.961, 0.062], [5.475, 9.497, 2.986], [5.038, 6.863, 1.781], [4.32, 3.337, 2.357], [3.172, 8.696, 9.784], [3.224, 2.001, 4.458], [10.574, 7.917, 2.459], [4.052, 2.246, 9.058], [6.053, 9.88, 0.301], [2.924, 4.679, 8.808], [3.546, 0.192, 7.011], [7.272, 7.883, 9.9], [0.883, 9.961, 8.725], [2.708, 10.59, 3.657], [9.605, 9.093, 8.005], [6.269, 8.688, 6.045], [8.66, 1.738, 11.125], [5.372, 0.813, 3.224], [2.49, 6.475, 0.154], [1.296, 1.432, 8.224], [9.058, 5.626, 3.226], [10.286, 4.302, 7.597], [8.866, 0.798, 5.219], [6.874, 4.313, 1.732], [7.74, 7.992, 1.97], [11.01, 2.16, 10.415], [0.456, 3.902, 1.282], [8.723, 3.735, 5.426], [6.724, 5.387, 4.842], [0.191, 7.208, 5.714], [6.879, 3.13, 9.426], [6.345, 2.77, 4.483], [11.258, 10.969, 3.029], [4.886, 6.509, 6.526], [2.2, 9.108, 6.322]]}}, "run_times": ["melt and quench on the learned potential PET-MAD-S 1.6 (with VASP's single points, to correct its pressure), 6 runs (98 to 101 atoms): 6,155 to 6,948 s each on 4 vCPUs (AMD EPYC).", "r²SCAN+rVV10 relaxation in VASP, 6 runs (98 to 101 atoms): 419 to 3,150 s each on 16 vCPUs (AMD EPYC, Intel Xeon).", "r²SCAN response to a field in VASP, 4 runs (98 to 101 atoms): 2,675 to 4,032 s each on 16 vCPUs (AMD EPYC, Intel Xeon).", "r²SCAN+rVV10 force constants in VASP, 4 runs (98 to 101 atoms): 1,443 to 2,608 s each on 16 vCPUs (AMD EPYC, Intel Xeon).", "r²SCAN+rVV10 elastic constants in VASP, 6 runs (98 to 101 atoms): 1,649 to 4,802 s each on 16 vCPUs (AMD EPYC, Intel Xeon).", "HSE06 levels in VASP, 4 runs (98 to 101 atoms): 333 to 574 s each on 16 vCPUs (AMD EPYC, Intel Xeon).", "r²SCAN optical spectrum in VASP, 4 runs (98 to 101 atoms): 905 to 1,526 s each on 16 vCPUs (AMD EPYC, Intel Xeon)."]}